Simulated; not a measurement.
{"formula": "MoTe2", "space_group": "P6_3/mmc", "property": "a calculation that gave no result", "of": {"calculation": "a search for hops in a learned potential", "settings": {"ion": "Te", "by": "interstitial", "charge": 0}}, "method": {"name": "a search for hops in a learned potential, for the crystal as relaxed in r²SCAN+rVV10", "program": "UPET 0.3.1, and the DFT code"}, "notes": ["The remaining notes are on the crystal's structure and ground state.", "Without spin–orbit coupling, a narrow gap in r²SCAN+rVV10 of a compound of Sb, Te, Hg or Tl can be too wide as well as too narrow."], "structure": {"cell": {"a": 3.542, "c": 14.18}, "sites": [["Mo", "2c", "1/3", "2/3", 0.25], ["Te", "4f", "1/3", "2/3", 0.6234]], "relaxed_in": "r²SCAN+rVV10", "starting_structure": "a measured one from the Crystallography Open Database"}, "ground_state": {"method": "r²SCAN+rVV10", "program": "dft", "energy_above_hull_meV_per_atom": 0, "magnetic_order": "none"}, "notes_on_the_results": {"notes": ["No barrier is given for interstitial Te in a neutral cell in all three directions, since the search in the learned potential failed to reach the saddle of a hop that may decide the barrier, and a second search, in PET-OMat, gave no sound path either. So DFT had no sound path to calculate. The search ran in the learned potential PET-MAD, in a supercell of 54 atoms that repeats every 10.6 Å, with the crystal's lattice held. The interstitial and its saddles were then relaxed again in a cell of 324 atoms (18.4 Å), whose energies are given. The potential has no notion of charge. The interstitial can rest in several forms. Form A is at (0.00, 0.00, 0.00), with 6 Mo at 4.28 Å and 6 Te at 2.94 Å. Form B, which is 0.10 eV lower, is at (0.00, 0.50, 0.00), with 2 Mo at 4.05 Å, 2 Te at 2.70 Å and 4 more Te at 3.35 Å. Energies are counted from the interstitial's lowest form. The interstitial's lowest hops are one from form B to form B, of 1.77 Å along a, with its saddle at 0.04 eV; one from form B to form A, of 1.75 Å along a, at 0.28 eV in the smaller cell; one from form B to form A, in which 2 atoms move together, by 4.44 and 3.22 Å, at 1.26 eV (1.74 in the smaller cell); one from form B to form B, in which 2 atoms move together, by 3.23 and 3.22 Å, at 1.28 eV (1.75 in the smaller cell); one from form B to form B, in which 2 atoms move together, by 4.09 and 4.07 Å, at 2.00 eV in the smaller cell. A saddle that is given only for the smaller cell couldn't be followed into the larger. Of 12 candidate hops, 5 were followed to a saddle. Halfway along, and roughly relaxed by the potential in the smaller cell, one hop whose saddle wasn't reached lies at 1.59 eV. The search broke down there, so that is no result. Every barrier, place, length and energy here, but the perfect crystal's, comes from structures that the learned potential relaxed and DFT didn't. For such a defect a potential can be much farther from DFT than for a simple ion in a salt. Fixed settings of the search for hops, unless a run says otherwise: BFGS relaxes the defect's forms to 0.015 eV/Å or for 150 steps, whichever comes first. A band starts with 5 to 9 images between its ends, and has springs of 1 eV/Å² and the improved tangent. FIRE moves it to 0.3 eV/Å or for 25 steps, and then, with its top image climbing and looser limits for the others, to 0.04 eV/Å or for 80 steps. A band that passes a resting place is split there. A top image that hasn't settled is then moved on its own, by BFGS. A hop is given up if its ends relax to other places, if over 0.12 eV/Å is left on its top image, or if an atom jumps over 2.2 Å between images. In a larger cell BFGS relaxes each form and saddle to 0.01 eV/Å or for 110 steps, with a saddle kept from moving along its band. Any band still running 120 minutes into the search is stopped, and so is any relaxation at 180 minutes. In the supercell the potential has 0.15 eV for the saddle that limits its own easiest path, and on the same structures, with no atom moved, a second potential, PET-OMat, has 0.33 eV."]}, "run_times": {"this_calculation": ["The learned potential PET-MAD, relaxations and nudged elastic bands for an interstitial's hops (55 atoms, at least 5 paths, minima and saddles relaxed again with 325 atoms): 20 min on 16 vCPUs (AMD EPYC).", "The learned potential PET-OMat, relaxations and nudged elastic bands for an interstitial's hops (55 atoms, at least 6 paths, minima and saddles relaxed again with 325 atoms): 8.9 min on 16 vCPUs (AMD EPYC).", "Together these used 7.7 vCPU-hours."]}}